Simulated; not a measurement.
{"formula": "AgPd2S4", "space_group": "Fd-3m", "property": "plasma frequency and Fermi velocity", "method": {"name": "r²SCAN", "program": "The DFT code and BoltzTraP2 26.3.1", "known_error": "In our tests on 28 metals, its plasma frequencies missed the measured ones by 13% in the median and were mostly too high, most of all in the magnets Fe and FeSn, at 1.7 and 2.6 times the measured."}, "notes": ["BoltzTraP2 interpolated the bands from 35 irreducible k-points. The sums over the Fermi surface are at 300 K, without spin–orbit coupling. The plasma frequency is Drude's, unscreened. All electrons are taken to have one mean free path λ, which isn't calculated. Correlations that make electrons heavier are left out."], "structure": {"origin_choice": 2, "cell": {"a": 10.252}, "sites": [["Ag", "8a", 0.125, 0.125, 0.125], ["Pd", "16d", 0.5, 0.5, 0.5], ["S", "32e", 0.2647, 0.2647, 0.2647]], "relaxed_in": "r²SCAN", "starting_structure": "a calculated one from the Alexandria database"}, "values": {"plasma_frequency_eV": 2.75, "rms_fermi_velocity_1e5_m_per_s": 2.73, "resistivity_times_mean_free_path_1e-16_ohm_m2": 19.7}, "ground_state": {"method": "r²SCAN", "program": "dft", "energy_above_hull_meV_per_atom": 67, "magnetic_order": "none"}, "notes_on_the_results": {"notes": ["On their own k-mesh, these sums have 0.75 states per eV and atom at the Fermi level."]}, "run_times": {"this_property": ["r²SCAN single point with band energies, 2 runs (14 atoms, 6×6×6 k-mesh): 19 s (bands at 20 k-points) and 24 s (bands at 35 k-points) on 4 vCPUs (Intel Xeon).", "r²SCAN single point with band energies (14 atoms, 6×6×6 k-mesh, bands at 320 k-points): 15 s on 16 vCPUs (AMD EPYC).", "BoltzTraP2, band interpolation and Boltzmann transport, 2 runs (14 atoms, 6 bands): 3 s (20 irreducible k-points) and 3 s (35 irreducible k-points) on 4 vCPUs (Intel Xeon).", "Together these used 7.3 vCPU-minutes."]}}